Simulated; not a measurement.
{"formula": "La2Mg4PdAg", "space_group": "Amm2", "property": "electric field gradients and quadrupole couplings", "method": {"name": "r²SCAN", "program": "our DFT code", "known_error": "In our tests on 74 crystals, 83 quadrupole couplings of various elements lay typically 10% from the measured ones, and within 25% four times in five, though small ones can be far off."}, "notes": ["The gradients are for atoms at rest. Vzz is the tensor's principal value of largest size. A coupling is the size of eQVzz/h, for the isotope's tabulated quadrupole moment Q (Stone, IAEA, INDC(NDS)-0833, 2021). A site's number counts its element's sites in the structure's order.", "The gradient at Pd is what is left of large parts that cancel. In our repeats of gradients over 0.3 × 10²¹ V/m² that passed our other checks, our DFT code's and VASP's sizes differed by over a quarter at 3 of 36 sites of Pd and 12 of 55 of Pt."], "caution": "Some of these results are doubtful; see the notes after them.", "values": {"sites": {"La1": {"Vzz_1e21_V_per_m2": 5.32, "asymmetry": 0.46, "Vzz_axis": "along a", "isotope": "139La", "quadrupole_coupling_size_MHz": 26.5, "highest_NQR_line_MHz": 5.55}, "La2": {"Vzz_1e21_V_per_m2": -5.71, "asymmetry": 0.64, "Vzz_axis": "along b", "isotope": "139La", "quadrupole_coupling_size_MHz": 28.4, "highest_NQR_line_MHz": 5.83}, "Mg1": {"Vzz_1e21_V_per_m2": 0.62, "asymmetry": 0.8, "isotope": "25Mg", "quadrupole_coupling_size_MHz": 2.99, "highest_NQR_line_MHz": 0.816}, "Mg2": {"Vzz_1e21_V_per_m2": -0.72, "asymmetry": 0.06, "isotope": "25Mg", "quadrupole_coupling_size_MHz": 3.46, "highest_NQR_line_MHz": 1.04}, "Pd": {"Vzz_1e21_V_per_m2": 13.8, "asymmetry": 0.32, "isotope": "105Pd", "quadrupole_coupling_size_MHz": 220, "highest_NQR_line_MHz": 64.7}, "Ag": {"Vzz_1e21_V_per_m2": 12.3, "asymmetry": 0.33}}}, "structure": {"cell": {"a": 8.306, "b": 4.49, "c": 10.54}, "sites": [["La", "2a", 0, 0, 0], ["La", "2b", 0.5, 0, 0.1155], ["Mg", "4c", 0.1896, 0, 0.7101], ["Mg", "4c", 0.2984, 0, 0.4047], ["Pd", "2a", 0, 0, 0.2786], ["Ag", "2b", 0.5, 0, 0.8284]], "relaxed_in": "r²SCAN", "starting_structure": "a calculated one from the Open Quantum Materials Database"}, "ground_state": {"method": "r²SCAN", "program": "our DFT code", "energy_above_hull_meV_per_atom": 2, "magnetic_order": "none"}, "notes_on_the_results": {"notes": ["At Mg1, Mg2, Pd and Ag, a coarser mesh of k-points may change the gradient by up to a quarter, or by 0.04 × 10²¹ V/m² where it is small.", "Where the asymmetry is near 1, Vzz's sign and axis say little."]}, "run_times": {"this_property": ["Our DFT code, r²SCAN single point with electric field gradients, 2 runs (8 atoms): 29 s (1,024 k-points) and 33 s (1,920 k-points) on 16 vCPUs (AMD EPYC)."]}}